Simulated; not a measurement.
{"material": "amorphous SiO₂/largely crystalline HfO₂ with an oxide layer of 75% B and 25% Ce", "family": "dipole layers between amorphous silica and largely crystalline hafnia", "design": {"dopant": "B", "codopant": "Ce", "share": 25}, "added_cations_1e14_per_cm2": {"B": 5.44, "Ce": 1.81}, "method": "Learned potentials made this structure. NEP89 quenched the two films, and PET-MAD relaxed them, and then, with every mass set to 25 u, melted the middle of the stack at 5000 K, held it at 3200 K for 4.5 ps, cooled it to 1400 K in 9 ps and then to 100 K, and relaxed it. r²SCAN at 500 eV (PAW, Γ point, dipole correction) then relaxed it for up to 12 steps, towards 0.12 eV/Å. Atoms tagged 0 stayed where the potentials put them, and those tagged 2 moved as one body. The undoped stacks' and crystalline oxides' values were calculated beforehand in the DFT code, with the same PAW files. A threshold shift is the vacuum step of a blank, which is the same stack with a layer of HfO₂, less this stack's.", "check_against_measurements": "This method missed its check: for six elements, differences between mean shifts were 0.32 V off, where 0.25 was allowed and predicting no change gives 0.44. That supports a large change's direction, and not its size. The other quantities are unchecked. No measured shift was compared for B. No measured shift was compared for Ce.", "limits": "There is no silicon channel, gate metal or fixed charge, and the layer was put at the interface by hand. The potentials have no explicit long-range electrostatics. PET-MAD's energies favour large dipoles more than r²SCAN's do, so it probably exaggerates differences between layers. The slab's free faces can set its gap. The melt's height is fixed by an assumed volume for each oxide, which the added thickness mostly repeats.", "note": "This is one small glass. Its step scatters from glass to glass by 0.6 to 1.2 V, depending on the layer, so only the mean of many is a prediction. A state's shares are as the DFT code divides it among the atoms, and another division would give other shares.", "zero_of_the_shifts": "The blank only adds HfO₂ to HfO₂, which should shift nothing, yet its vacuum step lies 0.26 ± 0.05 V from that of the stack with no layer, for an unknown cause. So the zero of these shifts is unsure by about that much, and those from the blank were mostly more negative than the measured ones.", "threshold_shift_of_all_cells_V": {"mean": -0.508, "standard_error": 0.073, "cells": 122, "mean_from_the_stack_with_no_layer": -0.241}, "r2SCAN": {"vacuum_step_hafnia_less_silica_eV": -1.686, "slab_gap_eV": 1.223, "highest_filled_state_shares": {"O": 0.95, "Si": 0.04, "Hf": 0.0, "B": 0.0, "Ce": 0.0}, "lowest_empty_state_shares": {"O": 0.03, "Si": 0.0, "Hf": 0.0, "B": 0.0, "Ce": 0.96}, "threshold_shift_V": 0.71, "largest_force_left_eV_per_angstrom": 0.211, "dopants": {"B": {"effective_coordination_number": 3.08, "oxygen_bond_angstrom": 1.384, "share_of_its_oxygens_on_Si": 0.41, "share_of_its_oxygens_on_Hf": 0.41}, "Ce": {"effective_coordination_number": 4.74, "oxygen_bond_angstrom": 2.212, "share_of_its_oxygens_on_Si": 0.3, "share_of_its_oxygens_on_Hf": 0.4}}, "Si_O_Si_bridges": 42, "oxygens_on_one_Si": 12, "O_O_bonds": 0}, "structure_from_the_learned_potentials": {"cell_angstrom": [10.5, 10.5, 29.0], "elements": "O O O O O O Si O Si Si Si O O O O O Si Si Si O O O O O O Si Si Si O O O Si O O O O Si O O O O Si O O O O Si Si O O Si Si O O Si O O O O O Si Si Si Si O O O Si O O O Si O O Hf O O Hf O Hf O O O Hf O Hf O O O O Hf O Hf Hf Hf Hf O O O O O O Hf O O O Hf O Hf O O O O Hf O O Hf Hf O O O Hf O O Hf O Hf O O O Hf Hf O O O Hf Hf O O O O Hf O O O O B O O O O B Ce B O O B O O B B O O O Ce", "tags": "101110011011010001010010011000100001011110010000100011110011111001010101211122122221221112212111211211222111121122221212211221122111221221112221111111111111111111111", "positions_angstrom": [[7.614, 0.063, 9.811], [5.072, 6.774, 6.493], [5.327, 6.476, 10.013], [7.991, 2.75, 9.723], [1.036, 7.453, 12.495], [7.881, 7.636, 6.156], [1.552, 8.604, 6.499], [7.358, 8.186, 10.878], [4.977, 5.042, 9.298], [4.148, 9.952, 6.331], [6.755, 9.679, 10.852], [4.348, 4.142, 10.51], [2.979, 3.093, 6.4], [0.202, 8.841, 14.353], [3.766, 5.393, 8.223], [9.77, 1.144, 8.588], [4.413, 2.364, 6.632], [5.69, 6.145, 13.999], [8.202, 1.289, 8.992], [6.363, 4.399, 8.712], [1.189, 4.68, 7.982], [5.832, 3.13, 6.324], [1.239, 9.884, 12.567], [2.469, 7.542, 7.363], [9.342, 5.638, 5.435], [1.922, 7.124, 11.19], [3.787, 9.547, 10.994], [9.357, 4.074, 5.882], [6.7, 7.83, 8.348], [0.802, 9.751, 7.362], [1.044, 6.509, 9.969], [0.252, 5.694, 8.843], [4.373, 0.968, 5.784], [9.897, 6.681, 7.843], [2.63, 5.498, 5.9], [7.834, 5.861, 9.967], [3.447, 0.871, 8.785], [6.689, 5.47, 15.059], [0.456, 9.983, 10.009], [4.545, 1.672, 12.93], [3.629, 8.596, 14.762], [7.42, 2.819, 6.604], [1.883, 1.278, 8.602], [3.156, 3.836, 12.925], [0.444, 3.66, 5.794], [4.423, 2.023, 8.22], [1.805, 4.212, 6.525], [0.62, 0.262, 8.601], [5.26, 9.373, 10.348], [3.784, 10.035, 7.924], [9.432, 7.019, 6.303], [6.34, 7.835, 6.77], [6.434, 8.124, 16.472], [9.698, 4.587, 9.407], [6.815, 7.092, 9.81], [3.023, 6.075, 11.708], [8.34, 2.939, 5.196], [7.462, 1.465, 7.537], [5.368, 5.24, 12.701], [3.443, 0.513, 10.376], [3.483, 2.536, 13.811], [8.051, 4.357, 9.276], [3.985, 4.823, 11.942], [3.541, 6.37, 6.948], [8.438, 3.956, 7.28], [6.719, 0.022, 12.252], [2.795, 9.296, 5.626], [5.906, 0.933, 13.33], [5.598, 9.187, 6.206], [9.996, 1.17, 12.116], [0.24, 7.899, 5.759], [10.493, 10.258, 11.529], [7.831, 2.966, 21.786], [2.188, 1.667, 14.098], [2.772, 6.364, 19.609], [1.044, 2.494, 18.986], [7.83, 9.967, 21.787], [3.992, 1.213, 22.283], [9.065, 6.876, 18.109], [1.327, 6.462, 23.378], [7.874, 1.215, 23.743], [10.359, 6.464, 21.985], [10.358, 2.963, 21.986], [7.831, 2.749, 19.619], [2.622, 4.712, 23.754], [1.327, 2.962, 23.379], [4.016, 9.597, 17.999], [2.756, 8.393, 10.582], [9.116, 1.305, 20.142], [7.874, 4.714, 23.742], [6.581, 2.961, 23.373], [3.517, 1.179, 20.071], [9.244, 4.713, 22.271], [10.314, 8.486, 18.518], [2.841, 3.008, 19.466], [7.621, 10.084, 19.731], [0.181, 1.212, 23.799], [8.92, 10.042, 18.225], [6.226, 7.633, 13.626], [5.435, 1.211, 23.804], [6.575, 8.385, 19.449], [0.203, 8.331, 16.615], [1.327, 9.961, 23.379], [0.18, 4.713, 23.8], [2.581, 6.466, 21.797], [3.809, 4.672, 20.219], [10.306, 1.233, 18.158], [8.511, 4.68, 20.05], [7.673, 1.989, 15.812], [10.357, 9.962, 21.988], [3.789, 6.57, 17.862], [1.852, 4.943, 18.498], [5.105, 9.962, 21.991], [6.581, 6.461, 23.372], [2.622, 1.215, 23.756], [5.434, 8.211, 23.804], [7.187, 8.893, 14.86], [9.244, 1.212, 22.271], [6.604, 6.023, 18.169], [2.579, 2.967, 21.796], [7.832, 6.466, 21.786], [7.844, 6.569, 19.649], [3.949, 8.106, 20.128], [2.622, 8.214, 23.753], [3.994, 8.212, 22.282], [9.041, 8.276, 20.212], [7.83, 6.199, 16.536], [5.434, 4.712, 23.804], [7.873, 8.214, 23.741], [8.093, 0.12, 15.339], [2.816, 9.81, 19.561], [5.139, 8.006, 18.073], [0.18, 8.211, 23.801], [5.105, 2.962, 21.991], [4.036, 3.093, 15.289], [6.581, 9.961, 23.373], [9.245, 8.212, 22.271], [1.001, 10.235, 18.845], [8.549, 2.386, 17.763], [4.231, 6.275, 14.786], [5.106, 6.461, 21.99], [3.992, 4.712, 22.283], [2.579, 9.968, 21.797], [0.318, 0.938, 16.302], [9.126, 4.782, 16.275], [2.126, 6.848, 15.476], [0.398, 8.64, 12.911], [3.776, 3.102, 17.61], [5.876, 2.355, 16.678], [3.995, 9.514, 12.598], [5.395, 10.171, 14.39], [9.948, 3.915, 15.628], [2.519, 4.996, 16.461], [3.279, 7.28, 14.95], [6.545, 1.244, 19.613], [1.45, 7.863, 19.474], [10.13, 8.242, 15.423], [0.802, 4.032, 15.638], [8.815, 7.688, 15.291], [4.609, 2.772, 16.551], [4.311, 9.364, 13.887], [6.802, 2.026, 14.032], [9.343, 2.841, 14.984], [9.661, 8.992, 12.162], [0.24, 0.926, 14.234]]}, "structure_after_r2SCAN": {"cell_angstrom": [10.5, 10.5, 29.0], "elements": "O O O O O O Si O Si Si Si O O O O O Si Si Si O O O O O O Si Si Si O O O Si O O O O Si O O O O Si O O O O Si Si O O Si Si O O Si O O O O O Si Si Si Si O O O Si O O O Si O O Hf O O Hf O Hf O O O Hf O Hf O O O O Hf O Hf Hf Hf Hf O O O O O O Hf O O O Hf O Hf O O O O Hf O O Hf Hf O O O Hf O O Hf O Hf O O O Hf Hf O O O Hf Hf O O O O Hf O O O O B O O O O B Ce B O O B O O B B O O O Ce", "tags": "101110011011010001010010011000100001011110010000100011110011111001010101211122122221221112212111211211222111121122221212211221122111221221112221111111111111111111111", "positions_angstrom": [[7.654, 0.034, 9.785], [5.072, 6.774, 6.493], [5.336, 6.461, 9.989], [7.989, 2.742, 9.73], [1.059, 7.331, 12.451], [7.881, 7.636, 6.156], [1.552, 8.604, 6.499], [7.409, 8.143, 10.854], [4.993, 5.027, 9.273], [4.148, 9.952, 6.331], [6.835, 9.641, 10.846], [4.408, 4.103, 10.49], [2.979, 3.093, 6.4], [0.326, 8.686, 14.335], [3.766, 5.393, 8.223], [9.77, 1.144, 8.588], [4.413, 2.364, 6.632], [5.894, 6.13, 13.91], [8.202, 1.289, 8.992], [6.376, 4.391, 8.672], [1.189, 4.68, 7.982], [5.832, 3.13, 6.324], [1.384, 9.736, 12.516], [2.469, 7.542, 7.363], [9.342, 5.638, 5.435], [1.993, 7.053, 11.169], [3.852, 9.54, 11.028], [9.357, 4.074, 5.882], [6.7, 7.83, 8.348], [0.802, 9.751, 7.362], [1.098, 6.506, 9.932], [0.252, 5.694, 8.843], [4.373, 0.968, 5.784], [9.897, 6.681, 7.843], [2.63, 5.498, 5.9], [7.831, 5.828, 9.957], [3.447, 0.871, 8.785], [6.918, 5.388, 14.895], [0.493, 9.948, 9.992], [4.875, 1.683, 12.933], [3.822, 8.51, 14.744], [7.42, 2.819, 6.604], [1.883, 1.278, 8.602], [3.419, 3.816, 13.02], [0.444, 3.66, 5.794], [4.423, 2.023, 8.22], [1.805, 4.212, 6.525], [0.62, 0.262, 8.601], [5.322, 9.386, 10.373], [3.784, 10.035, 7.924], [9.432, 7.019, 6.303], [6.34, 7.835, 6.77], [6.694, 7.804, 16.569], [9.707, 4.58, 9.402], [6.828, 7.068, 9.792], [3.054, 5.975, 11.704], [8.34, 2.939, 5.196], [7.462, 1.465, 7.537], [5.521, 5.309, 12.573], [3.455, 0.48, 10.376], [3.818, 2.5, 13.851], [8.06, 4.342, 9.259], [4.11, 4.802, 11.927], [3.541, 6.37, 6.948], [8.438, 3.956, 7.28], [6.914, -0.047, 12.249], [2.795, 9.296, 5.626], [6.171, 0.846, 13.368], [5.598, 9.187, 6.206], [10.241, 1.12, 12.163], [0.24, 7.899, 5.759], [10.613, 10.202, 11.532], [8.208, 2.356, 21.781], [2.558, 1.605, 14.198], [3.097, 5.78, 19.621], [1.383, 1.968, 19.019], [8.207, 9.358, 21.781], [4.369, 0.603, 22.278], [9.411, 6.314, 18.006], [1.704, 5.852, 23.373], [8.251, 0.605, 23.738], [10.736, 5.854, 21.979], [10.735, 2.354, 21.981], [8.181, 2.16, 19.625], [2.998, 4.102, 23.749], [1.704, 2.352, 23.374], [4.324, 9.025, 18.023], [2.86, 8.336, 10.641], [9.467, 0.712, 20.153], [8.251, 4.104, 23.736], [6.958, 2.351, 23.368], [3.871, 0.592, 20.059], [9.621, 4.103, 22.265], [10.67, 7.937, 18.474], [3.199, 2.393, 19.456], [7.998, 9.512, 19.732], [0.558, 0.602, 23.794], [9.29, 9.476, 18.232], [6.407, 7.644, 13.641], [5.812, 0.601, 23.799], [6.953, 7.807, 19.532], [0.422, 7.968, 16.549], [1.704, 9.351, 23.374], [0.557, 4.103, 23.795], [2.958, 5.856, 21.792], [4.123, 4.073, 20.201], [10.671, 0.695, 18.142], [8.841, 4.104, 20.023], [8.015, 1.907, 15.858], [10.734, 9.352, 21.982], [4.147, 5.993, 17.892], [2.08, 4.537, 18.452], [5.482, 9.352, 21.986], [6.958, 5.851, 23.367], [2.999, 0.606, 23.75], [5.811, 7.601, 23.799], [7.372, 8.755, 15.013], [9.621, 0.603, 22.266], [6.914, 5.597, 18.119], [2.956, 2.357, 21.79], [8.209, 5.856, 21.78], [8.238, 5.998, 19.601], [4.317, 7.506, 20.13], [2.999, 7.604, 23.747], [4.37, 7.602, 22.276], [9.449, 7.648, 20.184], [8.033, 5.885, 16.458], [5.811, 4.102, 23.798], [8.25, 7.604, 23.735], [8.244, -0.051, 15.531], [3.13, 9.218, 19.565], [5.468, 7.456, 18.192], [0.557, 7.601, 23.796], [5.482, 2.352, 21.986], [4.429, 3.033, 15.315], [6.958, 9.351, 23.368], [9.622, 7.602, 22.265], [1.347, 9.684, 18.826], [8.944, 1.862, 17.806], [4.475, 6.2, 14.756], [5.483, 5.851, 21.984], [4.369, 4.102, 22.277], [2.956, 9.358, 21.791], [0.744, 0.579, 16.31], [8.92, 4.105, 16.198], [2.473, 6.733, 15.678], [0.474, 8.526, 12.881], [4.027, 2.682, 17.589], [6.246, 2.333, 16.758], [4.122, 9.557, 12.63], [5.6, 10.095, 14.41], [10.09, 3.638, 15.592], [2.749, 4.753, 16.442], [3.553, 7.194, 15.024], [6.908, 0.642, 19.583], [1.827, 7.333, 19.446], [10.295, 8.004, 15.383], [0.811, 4.19, 15.698], [8.986, 7.452, 15.266], [4.948, 2.613, 16.578], [4.499, 9.318, 13.893], [7.128, 1.866, 14.097], [9.807, 2.473, 14.914], [9.75, 8.965, 12.173], [0.635, 0.716, 14.222]]}, "run_times": ["melt and quench of 2 cells with the learned potential PET-MAD, 64 runs (165 atoms): 2,127 to 4,550 s each on 4 vCPUs (AMD EPYC, Intel Xeon).", "r²SCAN relaxation, 126 runs (165 atoms): 375 to 9,217 s each on 16 vCPUs (AMD EPYC, Intel Xeon).", "HSE06 single point, 3 runs (165 atoms): 893 to 955 s each on 16 vCPUs (Intel Xeon).", "r²SCAN relaxation, with no result as it passed its time limit: 21,604 s on 16 vCPUs (Intel Xeon)."]}